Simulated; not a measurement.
{"series": "SiH3N(CH3)2* → N(CH3)2* + SiH3* on Mo₃Si(110)", "what_changes": "the layer that covers the face", "about": "These values are gathered from the members' own records, and the series may have further members that aren't given here. A pair of members is compared in the methods that have both. The methods disagree on it if two put it in opposite orders, each by more than any stated margin, and it's otherwise too close to tell if one is within that margin. Signs are counted likewise. A percentage is null where the mean size is within the margin. Agreement between methods doesn't show that they're right.", "quantities": [{"quantity": "the top above the free molecule, in eV", "methods_and_checks": ["Plane-wave PAW DFT. rev-vdW-DF2 made the structures and vibrations, from starts that learned potentials proposed, and r²SCAN+rVV10, optB88-vdW and RPBE are single points on those structures. optB88-vdW is close kin to rev-vdW-DF2, so their agreement shows little. RPBE has no dispersion, so it binds large fragments too weakly, to the slab and to each other. A star marks what is adsorbed. Energies are electronic, with no zero-point energy unless they say so. PET-MAD ran with D3 dispersion. A covered cell keeps its whole layer, and no barrier to getting through that is counted. Against 15 barriers of small molecules on Ru, Rh, Ir and NiAl, derived from measurements (three are those of functionals that match molecular beams, one of them RPBE), the mean absolute error was 0.41 eV (46% of the mean size) in rev-vdW-DF2, 0.50 (55%) in r²SCAN+rVV10, 0.35 (39%) in optB88-vdW and 0.16 (18%) in RPBE. On average rev-vdW-DF2 put the 7 from the gas 0.56 eV (77%) too low, the 5 splittings on the surface 0.29 eV (31%) too low and the 3 recombinations 0.28 eV (22%) too high. In rev-vdW-DF2, 29 differences between them of over 0.2 eV (0.87 on average) were 58% off, and 86% had the right sign. So rev-vdW-DF2 missed our pass mark (0.2 eV and 25%, with differences under 50% off and 85% right in sign). RPBE met it. Trends between faces are barely tested. No measured case had a halogen, a precursor or a large ligand, or was on Mo or a silicide. That check is of clean faces. Among spectators only two values were checked, water's binding among O on Ru and CO's barrier to burning among O on Rh (with 0.44 of a layer, against the measured 0.5), and the mean absolute error was 0.18 eV (20% of the mean size) in rev-vdW-DF2, 0.33 (37%) in r²SCAN+rVV10, 0.18 (21%) in optB88-vdW and 0.27 (30%) in RPBE. These are too few for a pass."], "members": [{"member": "none", "rev-vdW-DF2": -0.73, "r²SCAN+rVV10": -0.8, "optB88-vdW": -0.57, "RPBE": 0.49}, {"member": "CO*, 4 in the cell, or 3.0 a nm²", "rev-vdW-DF2": -0.76, "r²SCAN+rVV10": -0.78, "optB88-vdW": -0.66, "RPBE": 0.57}, {"member": "N(CH3)2*, 5 in the cell, or 3.7 a nm²", "note": "Its own record lists doubts. ", "rev-vdW-DF2": 0.09, "r²SCAN+rVV10": -0.23, "optB88-vdW": 0.09, "RPBE": 1.73}, {"member": "PF3*, 5 in the cell, or 3.7 a nm²", "note": "Its own record lists doubts.", "rev-vdW-DF2": 0.0, "r²SCAN+rVV10": -0.09, "optB88-vdW": -0.03, "RPBE": 1.85}, {"member": "I*, 8 in the cell, or 5.9 a nm²", "note": "Its own record lists doubts. ", "rev-vdW-DF2": 1.84, "r²SCAN+rVV10": 1.99, "optB88-vdW": 1.92, "RPBE": 3.74}, {"member": "Br*, 10 in the cell, or 7.4 a nm²", "note": "Its own record lists doubts.", "rev-vdW-DF2": 2.78, "r²SCAN+rVV10": 2.85, "optB88-vdW": 3.07, "RPBE": 4.91}, {"member": "Cl*, 12 in the cell, or 8.9 a nm²", "note": "Its own record lists doubts. ", "rev-vdW-DF2": 2.53, "r²SCAN+rVV10": 2.7, "optB88-vdW": 2.57, "RPBE": 4.53}, {"member": "Si*, 12 in the cell, or 8.9 a nm²", "rev-vdW-DF2": -0.76, "r²SCAN+rVV10": -0.99, "optB88-vdW": -0.74, "RPBE": 0.36}, {"member": "O*, 22 in the cell, or 16.3 a nm²", "note": "Its own record lists doubts. ", "r²SCAN+rVV10": -0.6, "optB88-vdW": -0.97, "RPBE": 0.98}, {"member": "Mo*, 24 in the cell, or 17.7 a nm²", "note": "Its own record lists doubts.", "rev-vdW-DF2": -3.34, "r²SCAN+rVV10": -3.72, "optB88-vdW": -3.19, "RPBE": -2.25}]}]}